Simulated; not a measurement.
{"formula": "Li2Sn(OH)6·2H2O", "space_group": "P2_1/c", "property": "electronic permittivity and Born charges", "method": {"name": "HSE06 perturbation theory, with the ions held, on the structure from r²SCAN+rVV10", "program": "dft", "known_error": "In our tests of HSE06 on 19 crystals without moments, the electronic permittivity was typically 2% from the measured one, and at worst 35% too low, but no tested crystal was molecular or hydrogen-bonded."}, "notes": ["The indices and the reflectance, at normal incidence, hold well below the gap and above the vibrations, and the polarisability is by Clausius and Mossotti's relation. A single permittivity is a mean over directions, and the single index and the reflectance follow from the mean electronic permittivity. The principal indices are listed lowest first, and the birefringence is their spread.", "Tensors have x along a and y in the plane of a and b, and a Born tensor is that of the atom at its site's listed position, with a row for each direction of the field. An element's sites are numbered in the structure's order.", "The structure's stability wasn't tested in HSE06.", "The values leave out spin–orbit coupling.", "The remaining notes are on the crystal's structure and ground state.", "The gap in r²SCAN+rVV10 is typically 20 to 30% too narrow, by our tests."], "structure": {"cell": {"a": 6.043, "b": 10.284, "c": 5.957, "beta": 117.98}, "sites": [["Li", "4e", 0.3274, 0.0665, 0.655], ["Sn", "2a", 0, 0, 0], ["O", "4e", 0.0896, 0.1165, 0.7721], ["O", "4e", 0.2111, 0.1202, 0.3074], ["O", "4e", 0.3261, 0.6057, 0.6051], ["O", "4e", 0.3497, 0.6281, 0.1792], ["H", "4e", 0.0646, 0.6227, 0.8894], ["H", "4e", 0.1507, 0.2103, 0.2885], ["H", "4e", 0.3014, 0.6972, 0.6328], ["H", "4e", 0.3594, 0.6242, 0.3515], ["H", "4e", 0.477, 0.1314, 0.3036]], "relaxed_in": "r²SCAN+rVV10", "starting_structure": "a measured one from the Crystallography Open Database"}, "values": {"electronic_permittivity": 2.49, "refractive_index": 1.58, "principal_refractive_indices": [1.562, 1.584, 1.586], "birefringence": 0.024, "reflectance_below_the_gap": 0.05, "electronic_polarisability_Å3_per_formula_unit": 12.9, "electronic_permittivity_tensor": [[2.51, 0, -0.02], [0, 2.51, 0], [-0.02, 0, 2.45]], "born_charges_e": [{"site": "Li", "mean": 1.03, "tensor": [[1.07, -0.01, 0.04], [-0.01, 0.92, -0.02], [0.01, -0.01, 1.08]]}, {"site": "Sn", "mean": 3.74, "tensor": [[3.65, -0.04, 0.15], [0.02, 3.84, -0.04], [-0.14, 0.01, 3.72]]}, {"site": "O1", "mean": -1.48, "tensor": [[-1.36, -0.24, 0.16], [-0.17, -1.61, 0.24], [0.15, 0.26, -1.48]]}, {"site": "O2", "mean": -1.55, "tensor": [[-1.58, -0.01, -0.09], [0, -1.66, -0.2], [-0.07, -0.33, -1.42]]}, {"site": "O3", "mean": -1.51, "tensor": [[-1.61, -0.35, 0.03], [-0.19, -1.5, -0.07], [0.12, -0.08, -1.41]]}, {"site": "O4", "mean": -1.39, "tensor": [[-1.62, 0.02, 0.25], [0.04, -1.24, 0.09], [0.06, 0.11, -1.31]]}, {"site": "H1", "mean": 0.52, "tensor": [[0.4, 0.02, 0.18], [0.07, 0.33, 0.07], [0.29, 0.01, 0.83]]}, {"site": "H2", "mean": 0.58, "tensor": [[0.35, -0.23, 0], [-0.23, 1.12, -0.08], [-0.05, 0.12, 0.27]]}, {"site": "H3", "mean": 0.54, "tensor": [[0.27, 0.12, 0], [-0.03, 0.99, 0.1], [-0.02, 0.16, 0.35]]}, {"site": "H4", "mean": 0.69, "tensor": [[0.71, 0.06, -0.66], [0.09, 0.36, -0.15], [-0.56, -0.09, 1.01]]}, {"site": "H5", "mean": 0.71, "tensor": [[1.54, 0.04, 0.01], [0.13, 0.35, 0.01], [0.14, 0.02, 0.23]]}]}, "ground_state": {"method": "r²SCAN+rVV10", "program": "dft", "energy_above_hull_meV_per_atom": 0, "magnetic_order": "none"}, "notes_on_the_results": {"notes": ["Light that passes straight through the layers has indices of 1.562 and 1.586, which differ by 0.024."]}, "run_times": {"this_property": ["HSE06 single point (42 atoms, 8 k-points): 9 s on 16 vCPUs (AMD EPYC).", "HSE06 DFPT permittivity and Born charges with their ground state (42 atoms, 8 k-points, further k-points of its own for the field's response): 68 s on 16 vCPUs (AMD EPYC).", "Together these used 21 vCPU-minutes."]}}